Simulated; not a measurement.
{"material": "amorphous SiO₂/largely crystalline HfO₂ with an oxide layer of 50% Al and 50% B", "family": "dipole layers between amorphous silica and largely crystalline hafnia", "design": {"dopant": "Al", "codopant": "B", "share": 50}, "added_cations_1e14_per_cm2": {"Al": 3.63, "B": 3.63}, "method": "Learned potentials made this structure. NEP89 quenched the two films, and PET-MAD relaxed them, and then, with every mass set to 25 u, melted the middle of the stack at 5000 K, held it at 3200 K for 4.5 ps, cooled it to 1400 K in 9 ps and then to 100 K, and relaxed it. r²SCAN at 500 eV (PAW, Γ point, dipole correction) then relaxed it for up to 12 steps, towards 0.12 eV/Å. Atoms tagged 0 stayed where the potentials put them, and those tagged 2 moved as one body. The undoped stacks' and crystalline oxides' values were calculated beforehand in the DFT code, with the same PAW files. A threshold shift is the vacuum step of a blank, which is the same stack with a layer of HfO₂, less this stack's.", "check_against_measurements": "This method missed its check: for six elements, differences between mean shifts were 0.32 V off, where 0.25 was allowed and predicting no change gives 0.44. That supports a large change's direction, and not its size. The other quantities are unchecked. Measured with Al alone, in other stacks: +40 mV for each 10¹⁴/cm² (Suarez-Segovia et al., IEEE Electron Device Letters), and +0.12 V for 0.56 nm of its oxide (Zheng et al., IEEE Transactions on Electron Devices, 2022). No measured shift was compared for B.", "limits": "There is no silicon channel, gate metal or fixed charge, and the layer was put at the interface by hand. The potentials have no explicit long-range electrostatics. PET-MAD's energies favour large dipoles more than r²SCAN's do, so it probably exaggerates differences between layers. The slab's free faces can set its gap. The melt's height is fixed by an assumed volume for each oxide, which the added thickness mostly repeats.", "note": "This is one small glass. Its step scatters from glass to glass by 0.6 to 1.2 V, depending on the layer, so only the mean of many is a prediction. A state's shares are as the DFT code divides it among the atoms, and another division would give other shares.", "zero_of_the_shifts": "The blank only adds HfO₂ to HfO₂, which should shift nothing, yet its vacuum step lies 0.26 ± 0.05 V from that of the stack with no layer, for an unknown cause. So the zero of these shifts is unsure by about that much, and those from the blank were mostly more negative than the measured ones.", "threshold_shift_of_all_cells_V": {"mean": 0.003, "standard_error": 0.094, "cells": 128, "mean_from_the_stack_with_no_layer": 0.268}, "r2SCAN": {"vacuum_step_hafnia_less_silica_eV": -2.404, "slab_gap_eV": 4.081, "highest_filled_state_shares": {"Si": 0.03, "O": 0.96, "Hf": 0.0, "B": 0.0, "Al": 0.0}, "lowest_empty_state_shares": {"Si": 0.01, "O": 0.45, "Hf": 0.54, "B": 0.0, "Al": 0.0}, "threshold_shift_V": 0.71, "largest_force_left_eV_per_angstrom": 0.139, "dopants": {"Al": {"effective_coordination_number": 4.03, "oxygen_bond_angstrom": 1.765, "share_of_its_oxygens_on_Si": 0.6, "share_of_its_oxygens_on_Hf": 0.33}, "B": {"effective_coordination_number": 2.97, "oxygen_bond_angstrom": 1.362, "share_of_its_oxygens_on_Si": 0.36, "share_of_its_oxygens_on_Hf": 0.36}}, "Si_O_Si_bridges": 41, "oxygens_on_one_Si": 15, "O_O_bonds": 0}, "structure_from_the_learned_potentials": {"cell_angstrom": [10.5, 10.5, 29.0], "elements": "Si O O O O O Si O O O O O Si Si O Si O O O Si O O O Si O Si Si Si O O Si Si O Si Si Si O O O Si Si O Si O O Si O O O O O Si O Si O O O O Si O Si O Si O O O O O O O O O O O O O O O Hf Hf O O O O O Hf Hf Hf Hf O O O O O O O Hf O Hf Hf O Hf O Hf Hf O O O O O Hf O O O O O O Hf O O O Hf O O Hf Hf O Hf O O Hf O Hf Hf O Hf O O O O O O Hf Hf B Al Al O B O O B O O Al O O Al O O O O O B", "tags": "11011111001111111000010010000111011000100000100000101010101000101110011111122212122121211121221121222221222111211212211212111112221221221112221111111111111111111111", "positions_angstrom": [[1.644, 1.635, 13.964], [1.289, 4.776, 13.376], [5.498, 1.942, 8.033], [5.195, 8.373, 12.124], [9.641, 0.251, 12.199], [3.474, 7.531, 10.398], [2.328, 6.652, 9.693], [1.551, 4.873, 16.035], [8.62, 5.064, 6.933], [3.021, 6.167, 8.239], [8.179, 0.271, 18.094], [6.229, 2.595, 11.302], [6.464, 8.862, 11.155], [6.888, 3.421, 12.547], [3.521, 6.274, 12.716], [6.141, 8.716, 14.366], [5.56, 6.044, 10.942], [2.45, 4.68, 6.03], [6.457, 4.384, 8.262], [3.416, 8.642, 6.494], [3.221, 0.674, 7.673], [8.007, 5.83, 9.607], [1.993, 8.897, 7.29], [6.089, 3.212, 7.211], [0.67, 2.66, 14.766], [8.752, 9.887, 7.555], [2.376, 6.126, 6.724], [6.188, 8.374, 8.045], [5.011, 3.895, 6.207], [4.187, 1.391, 10.118], [1.897, 6.046, 12.522], [1.389, 9.932, 16.129], [9.232, 0.253, 6.256], [7.2, 6.098, 11.002], [0.668, 4.338, 14.81], [0.744, 7.982, 7.817], [3.233, 3.182, 8.026], [9.786, 8.64, 7.728], [1.033, 7.559, 9.339], [7.53, 5.58, 8.049], [8.826, 3.444, 6.834], [0.48, 1.343, 7.873], [0.002, 1.269, 6.314], [3.533, 9.895, 5.464], [1.773, 5.686, 10.909], [3.462, 3.5, 6.426], [7.404, 2.807, 6.363], [4.726, 8.61, 7.427], [8.807, 0.345, 8.874], [3.287, 2.171, 5.52], [7.483, 4.896, 12.076], [3.953, 1.818, 8.575], [9.551, 8.921, 14.624], [2.821, 0.724, 6.067], [4.74, 0.763, 12.613], [9.991, 2.781, 5.907], [0.118, 10.405, 17.034], [9.069, 2.975, 8.376], [4.438, 7.017, 11.595], [6.768, 6.92, 7.627], [9.789, 1.638, 8.934], [0.836, 6.633, 6.886], [5.409, 1.186, 11.236], [7.237, 9.408, 7.381], [6.501, 10.479, 10.963], [10.37, 1.745, 10.447], [1.144, 1.526, 12.436], [3.229, 7.18, 5.813], [1.272, 0.677, 5.553], [7.583, 7.652, 11.466], [9.459, 4.156, 15.052], [6.077, 8.464, 9.622], [1.246, 6.579, 18.464], [9.135, 5.591, 19.842], [3.483, 3.233, 17.198], [10.136, 5.483, 23.487], [2.078, 5.489, 23.526], [7.647, 3.741, 21.718], [8.723, 9.607, 16.48], [0.93, 0.233, 23.107], [0.986, 3.754, 18.683], [10.173, 3.732, 21.53], [2.08, 8.982, 23.526], [5.365, 5.256, 15.733], [4.88, 5.495, 23.468], [10.186, 0.215, 19.257], [3.511, 8.988, 21.992], [9.687, 3.735, 19.366], [2.301, 4.85, 17.872], [3.52, 8.567, 19.834], [4.882, 1.994, 23.47], [6.516, 2.118, 19.879], [10.172, 7.235, 21.53], [4.921, 7.24, 21.51], [9.197, 1.882, 19.945], [8.769, 9.104, 19.962], [8.764, 5.49, 22.014], [6.282, 5.559, 19.538], [8.763, 1.991, 22.014], [0.931, 7.235, 23.109], [7.649, 7.242, 21.719], [6.172, 0.243, 23.102], [4.88, 8.992, 23.466], [2.324, 8.251, 18.324], [0.932, 3.734, 23.109], [2.392, 0.235, 21.708], [4.92, 3.738, 21.513], [4.967, 0.446, 18.402], [7.673, 5.744, 15.427], [0.758, 8.954, 19.361], [6.173, 3.742, 23.101], [1.424, 1.092, 18.998], [9.174, 7.971, 17.502], [7.32, 5.492, 23.531], [3.755, 2.396, 19.857], [2.395, 3.738, 21.711], [10.136, 8.991, 23.486], [5.043, 9.534, 16.961], [7.154, 9.498, 13.386], [2.082, 1.984, 23.526], [6.051, 7.108, 14.384], [6.173, 7.242, 23.098], [8.501, 3.55, 17.793], [3.72, 5.41, 19.369], [5.138, 7.153, 19.355], [5.158, 3.223, 15.611], [1.372, 8.321, 15.967], [3.512, 1.987, 21.994], [7.323, 1.994, 23.536], [7.645, 0.244, 21.72], [5.403, 3.755, 19.504], [7.32, 8.994, 23.532], [3.511, 5.49, 21.994], [6.74, 0.223, 19.536], [2.392, 7.238, 21.707], [8.763, 8.993, 22.012], [5.044, 1.115, 15.847], [1.5, 0.158, 14.708], [4.161, 7.709, 17.478], [4.92, 0.241, 21.513], [10.14, 1.984, 23.482], [10.171, 0.231, 21.527], [9.839, 7.438, 19.263], [3.183, 1.519, 18.249], [6.322, 6.019, 15.184], [8.66, 2.487, 14.752], [4.374, 0.645, 14.258], [4.665, 9.392, 14.724], [7.366, 3.287, 17.141], [10.035, 6.258, 15.005], [8.777, 0.755, 15.018], [0.006, 1.155, 11.695], [6.165, 8.792, 18.727], [1.152, 7.359, 13.088], [8.798, 10.175, 13.575], [6.069, 3.408, 17.59], [8.17, 2.631, 13.12], [0.342, 7.731, 14.57], [2.771, 10.092, 17.09], [7.298, 2.894, 15.826], [6.776, 9.067, 15.94], [3.177, 1.999, 14.302], [5.753, 3.462, 13.737], [8.952, 5.482, 15.156]]}, "structure_after_r2SCAN": {"cell_angstrom": [10.5, 10.5, 29.0], "elements": "Si O O O O O Si O O O O O Si Si O Si O O O Si O O O Si O Si Si Si O O Si Si O Si Si Si O O O Si Si O Si O O Si O O O O O Si O Si O O O O Si O Si O Si O O O O O O O O O O O O O O O Hf Hf O O O O O Hf Hf Hf Hf O O O O O O O Hf O Hf Hf O Hf O Hf Hf O O O O O Hf O O O O O O Hf O O O Hf O O Hf Hf O Hf O O Hf O Hf Hf O Hf O O O O O O Hf Hf B Al Al O B O O B O O Al O O Al O O O O O B", "tags": "11011111001111111000010010000111011000100000100000101010101000101110011111122212122121211121221121222221222111211212211212111112221221221112221111111111111111111111", "positions_angstrom": [[1.687, 1.557, 13.709], [1.581, 4.718, 13.242], [5.498, 1.942, 8.033], [5.358, 8.481, 12.135], [9.88, 0.084, 11.917], [3.584, 7.607, 10.364], [2.413, 6.721, 9.668], [1.77, 4.608, 15.865], [8.62, 5.064, 6.933], [3.021, 6.167, 8.239], [8.396, 0.502, 17.773], [6.399, 2.764, 11.091], [6.676, 9.024, 11.117], [7.179, 3.489, 12.33], [3.69, 6.374, 12.672], [6.146, 8.842, 13.895], [5.726, 6.14, 10.949], [2.45, 4.68, 6.03], [6.457, 4.384, 8.262], [3.416, 8.642, 6.494], [3.221, 0.674, 7.673], [8.114, 5.863, 9.541], [1.993, 8.897, 7.29], [6.089, 3.212, 7.211], [0.61, 2.569, 14.477], [8.752, 9.887, 7.555], [2.376, 6.126, 6.724], [6.188, 8.374, 8.045], [5.011, 3.895, 6.207], [4.216, 1.482, 10.131], [2.088, 6.055, 12.448], [1.562, 10.028, 15.87], [9.232, 0.253, 6.256], [7.37, 6.198, 10.939], [0.862, 4.265, 14.599], [0.744, 7.982, 7.817], [3.233, 3.182, 8.026], [9.786, 8.64, 7.728], [1.092, 7.601, 9.348], [7.53, 5.58, 8.049], [8.826, 3.444, 6.834], [0.48, 1.343, 7.873], [0.002, 1.269, 6.314], [3.533, 9.895, 5.464], [1.947, 5.702, 10.856], [3.462, 3.5, 6.426], [7.404, 2.807, 6.363], [4.726, 8.61, 7.427], [8.807, 0.345, 8.874], [3.287, 2.171, 5.52], [7.727, 5.005, 11.988], [3.953, 1.818, 8.575], [9.647, 8.862, 14.385], [2.821, 0.724, 6.067], [5.065, 1.004, 12.543], [9.991, 2.781, 5.907], [0.269, 10.552, 16.697], [9.069, 2.975, 8.376], [4.583, 7.108, 11.534], [6.768, 6.92, 7.627], [9.789, 1.638, 8.934], [0.836, 6.633, 6.886], [5.574, 1.353, 11.083], [7.237, 9.408, 7.381], [6.586, 10.618, 10.731], [10.394, 1.854, 10.388], [1.291, 1.501, 12.177], [3.229, 7.18, 5.813], [1.272, 0.677, 5.553], [7.766, 7.748, 11.341], [9.671, 4.322, 14.53], [6.131, 8.501, 9.639], [1.578, 6.782, 18.1], [9.551, 5.766, 19.44], [4.229, 3.639, 17.182], [10.53, 5.728, 23.085], [2.473, 5.734, 23.124], [8.041, 3.986, 21.316], [8.82, 9.756, 16.181], [1.325, 0.479, 22.704], [1.676, 3.998, 18.555], [10.568, 3.978, 21.127], [2.474, 9.228, 23.124], [5.605, 5.446, 15.56], [5.275, 5.74, 23.066], [10.441, 0.452, 18.841], [3.906, 9.233, 21.589], [10.286, 3.961, 19.007], [2.738, 5.161, 17.546], [3.898, 8.841, 19.469], [5.276, 2.239, 23.067], [6.784, 2.357, 19.498], [10.567, 7.48, 21.128], [5.316, 7.485, 21.107], [9.568, 2.177, 19.542], [9.126, 9.314, 19.58], [9.158, 5.736, 21.612], [6.598, 5.78, 19.128], [9.158, 2.236, 21.611], [1.326, 7.481, 22.706], [8.043, 7.488, 21.316], [6.566, 0.488, 22.699], [5.275, 9.237, 23.063], [2.633, 8.484, 18.022], [1.327, 3.98, 22.706], [2.787, 0.48, 21.306], [5.315, 3.983, 21.111], [5.167, 0.614, 18.102], [7.893, 5.835, 15.104], [1.06, 9.196, 18.964], [6.568, 3.987, 22.699], [1.665, 1.37, 18.516], [9.362, 8.136, 17.18], [7.715, 5.738, 23.129], [4.067, 2.536, 19.522], [2.79, 3.983, 21.309], [10.53, 9.236, 23.083], [5.283, 9.705, 16.634], [7.288, 9.569, 12.936], [2.477, 2.229, 23.124], [6.233, 7.255, 14.161], [6.568, 7.488, 22.696], [9.304, 3.739, 17.29], [4.04, 5.708, 19.149], [5.493, 7.376, 18.981], [5.809, 3.422, 15.529], [1.582, 8.415, 15.802], [3.907, 2.232, 21.592], [7.718, 2.239, 23.134], [8.04, 0.489, 21.317], [5.668, 3.994, 19.032], [7.715, 9.239, 23.13], [3.906, 5.735, 21.591], [6.922, 0.483, 19.217], [2.787, 7.483, 21.304], [9.158, 9.238, 21.61], [5.174, 1.412, 15.675], [1.538, 0.075, 14.371], [4.425, 7.87, 17.129], [5.314, 0.486, 21.11], [10.535, 2.23, 23.08], [10.566, 0.476, 21.125], [10.159, 7.645, 18.87], [3.475, 1.787, 17.874], [6.552, 6.186, 14.95], [9.106, 2.475, 14.346], [4.507, 0.906, 14.107], [4.772, 9.619, 14.47], [8.09, 3.441, 16.825], [10.279, 6.347, 15.182], [8.973, 0.729, 14.623], [0.141, 1.109, 11.496], [6.48, 9.009, 18.277], [1.264, 7.303, 13.024], [8.987, 10.078, 13.271], [6.862, 3.743, 17.352], [8.462, 2.623, 12.762], [0.493, 7.757, 14.497], [2.973, 10.287, 16.753], [7.864, 2.866, 15.589], [6.925, 9.302, 15.484], [3.139, 2.011, 14.147], [6.14, 3.54, 13.607], [9.199, 5.595, 14.938]]}, "run_times": ["melt and quench of 2 cells with the learned potential PET-MAD, 64 runs (164 atoms): 2,103 to 6,297 s each on 4 vCPUs (AMD EPYC, Intel Xeon).", "r²SCAN relaxation, 128 runs (164 atoms): 118 to 925 s each on 16 vCPUs (AMD EPYC, Intel Xeon).", "HSE06 single point, 4 runs (164 atoms): 369 to 558 s each on 16 vCPUs (AMD EPYC)."]}